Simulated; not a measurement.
{"formula": "KRuH2Cl8", "space_group": "P-1", "property": "electric field gradients and quadrupole couplings", "method": {"name": "r²SCAN+rVV10", "program": "dft", "known_error": "In our tests on 74 crystals, none a known magnet or with a U, 83 quadrupole couplings lay typically 10% from the measured ones, but small ones can be far off, and in four salts with nearly degenerate d orbitals Fe's Mössbauer splittings were mostly 1.6 to 3 times too large."}, "notes": ["The gradients are for atoms at rest. Vzz is the tensor's principal value of largest size. A coupling is the size of eQVzz/h, for the isotope's tabulated quadrupole moment Q (Stone, IAEA, INDC(NDS)-0833, 2021). A site's number counts its element's sites in the structure's order.", "The gradients are those of the magnetic state, whose order, uneven filling of the orbitals or slight distortion can give a site a gradient or an asymmetry that the structure's symmetry forbids. Where it makes a site's atoms differ, the largest is given. An NQR line leaves out the hyperfine field of that order, which would split it.", "Our tests had no ²H.", "The remaining notes are on the crystal's structure and ground state.", "Without a U, the gap in r²SCAN+rVV10 of a compound with moments on an open d shell can be several times too narrow.", "r²SCAN+rVV10 can choose the wrong magnetic order, or give one to a crystal that really has none."], "caution": "The crystal's structure or ground state is in some doubt; see the notes after the results.", "structure": {"cell": {"a": 6.037, "b": 7.418, "c": 6.217, "alpha": 85.5, "beta": 98.32, "gamma": 102.09}, "sites": [["K", "1a", 0, 0, 0], ["Ru", "1e", 0.5, 0.5, 0], ["H", "2i", 0.3712, 0.8028, 0.5934], ["Cl", "2i", 0.2042, 0.8936, 0.5502], ["Cl", "2i", 0.1452, 0.438, 0.8028], ["Cl", "2i", 0.4303, 0.7706, 0.1082], ["Cl", "2i", 0.3515, 0.3396, 0.301]], "relaxed_in": "r²SCAN+rVV10", "starting_structure": "a calculated one from the Alexandria database"}, "values": {"sites": {"K": {"Vzz_1e21_V_per_m2": -0.49, "asymmetry": 0.48, "isotope": "39K", "quadrupole_coupling_size_MHz": 0.715, "highest_NQR_line_MHz": 0.371}, "Ru": {"Vzz_1e21_V_per_m2": -3.25, "asymmetry": 0.66, "isotope": "101Ru", "quadrupole_coupling_size_MHz": 36.1, "highest_NQR_line_MHz": 10.1}, "H": {"Vzz_1e21_V_per_m2": 2.05, "asymmetry": 0.02, "isotope": "2H", "quadrupole_coupling_size_MHz": 0.142, "highest_NQR_line_MHz": 0.107}, "Cl1": {"Vzz_1e21_V_per_m2": 28.0, "asymmetry": 0.11, "Vzz_axis": "towards a neighbouring H", "isotope": "35Cl", "quadrupole_coupling_size_MHz": 55.4, "highest_NQR_line_MHz": 27.7}, "Cl2": {"Vzz_1e21_V_per_m2": 17.1, "asymmetry": 0.09, "Vzz_axis": "towards a neighbouring Ru", "isotope": "35Cl", "quadrupole_coupling_size_MHz": 33.8, "highest_NQR_line_MHz": 16.9}, "Cl3": {"Vzz_1e21_V_per_m2": 18.8, "asymmetry": 0.14, "Vzz_axis": "towards a neighbouring Ru", "isotope": "35Cl", "quadrupole_coupling_size_MHz": 37.2, "highest_NQR_line_MHz": 18.6}, "Cl4": {"Vzz_1e21_V_per_m2": 18.6, "asymmetry": 0.16, "Vzz_axis": "towards a neighbouring Ru", "isotope": "35Cl", "quadrupole_coupling_size_MHz": 36.8, "highest_NQR_line_MHz": 18.5}}}, "ground_state": {"method": "r²SCAN+rVV10", "program": "dft", "energy_above_hull_meV_per_atom": 6, "magnetic_order": "antiferromagnetic"}, "notes_on_the_results": {"notes": ["By Löwdin's projections, Cl1's p orbital along the axis of Vzz holds 1.42 electrons, and the two across it 1.97 each on average; Cl3's p orbital along the axis of Vzz holds 1.59 electrons, and the two across it 1.89 each on average; Cl4's p orbital along the axis of Vzz holds 1.58 electrons, and the two across it 1.88 each on average. These counts move charge from anions to cations, so they compare only between sites with like neighbours, and to about 0.03 electron. In our tests such counts followed large changes of a gradient, but not always those of about 10%.", "The remaining notes are on the crystal's structure and ground state.", "The crystal's relaxation moved far from the starting structure.", "The crystal's strongest bonds, judged by their lengths, formed layers before its relaxation, and now form a three-dimensional network.", "The ground state leaves out spin–orbit coupling, which is strong on Ru, and can change or remove the moments, and with them the order and any gap."]}, "run_times": {"this_property": ["r²SCAN+rVV10 single point with electric field gradients (24 atoms, 80 k-points, spin-polarised): 52 s on 16 vCPUs (Intel Xeon).", "r²SCAN+rVV10 single point (24 atoms, 80 k-points, spin-polarised): 30 s on 16 vCPUs (AMD EPYC).", "Together these used 22 vCPU-minutes."]}}